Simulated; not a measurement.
{"film": "NiSi", "face": "NiSi(010)", "precursor": "Ni(acac)2", "co_reactants": ["SiH2I2"], "abbreviations": {"Hacac": "acetylacetone (enol), C5H8O2", "acac": "acetylacetonate, C5H7O2"}, "about": "A calculated cycle of thermal atomic layer deposition (ALD), in growth on one face of the film itself, so it says nothing of nucleation on another material. Its values are calculated, and use a measurement only where they say so. The precursor and the process may never have been tried, and volatility wasn't calculated. * marks an adsorbed species, (g) a gas and (s) a solid. Formulas show which atoms are joined, and no multiple bonds.", "caveat": "In rev-vdW-DF2's tests of this slab with Cl, CO and an adatom, a finer k-mesh than the energies' moved an energy of adsorption by up to 0.01 eV (0.9%), a wider cell (where the site was the same) by 0.05 eV (3.9%), and more held layers by 0.03 eV (2.3%), where the percentages are of those energies' mean size. Large adsorbates in the wide cell also shift the top atoms sideways, by up to 0.5 Å, which those tests don't cover. ", "series": ["Thermal ALD on NiSi(010) with SiH2I2, in which the metal's precursor changes", "Thermal ALD on NiSi(010) from Ni(acac)2, in which the co-reactant changes", "Thermal ALD from Ni(acac)2 and SiH2I2, in which the film or its face changes"], "conditions": "Ni(acac)2 at 10 Pa for 2 s, then SiH2I2 at 100 Pa for 10 s, each followed by 5 s in vacuum.", "method": {"slab": "The slab was cut from the crystal at rev-vdW-DF2's lattice (a = 5.156, b = 3.364, c = 5.600 Å), and is 6.7 Å thick, with its lowest 40% of atoms held and Ni and Si outermost. In rev-vdW-DF2 its surface energy is 16% above that of the lowest face that was tried, (111), at chemical potentials midway between those of the film's equilibria with its two neighbouring solids.", "dft": "Plane-wave PAW DFT in our DFT code. Each adsorbed fragment and each step was calculated alone on a slab about 11 to 14 Å wide. Learned potentials proposed poses and paths, and rev-vdW-DF2 gave the structures and the adsorbates' harmonic vibrations. r²SCAN+rVV10, optB88-vdW and RPBE are single points on those. optB88-vdW is close kin to rev-vdW-DF2, so their agreement shows little. RPBE has no dispersion, and can leave a molecule unbound on those structures, which acts as a false barrier to its landing, so its kinetics means little for bulky precursors.", "network": "The steps were listed by rule: the loss of each ligand, the scissions of small fragments, chosen transfers of H and of ligands, and the ways to volatile products. A step outside that list may be faster. A metal complex or silane that any of our cycles doses is taken only in the pose in which it lands, even where a step makes it on the face. Some have a form that is lower by 0.2 to about 2 eV, so such a step can be far too slow. A larger ligand breaks down only by the one or two routes that a rough search with the learned potential PET-MAD found easiest, and takes H in one order. That choice matters: for one Ru precursor, adding other cycles' carbon fragments cut the growth 7 to 600 times, and the precursor's own deposition thousands of times.", "rates": "Harmonic transition-state theory, on the adsorbates' own modes less a saddle's lowest, with those under 50 cm⁻¹ raised to that, and ideal gases with their full entropy. There's no tunnelling, and equivalent paths count once. Diffusion and a molecule's landing in its adsorbed state are assumed to have no barrier. An atom joins or leaves a solid, with no barrier, as a bare adatom. On a flat face a lone one usually lies well above the solid, so the last ligand may leave more easily at a real step or island. A metal atom can also do so with one of the face's O, as at a kink, and in a further run with one halogen. Either can give etching, which may or may not be real. Where DFT's layers of a compound film's own elements, or of Al or Zn, gather into islands, atoms also pass straight between those and the solids, which can speed etching as well as growth, though a step's values are a lone adatom's. Other atoms first have to leave theirs.", "simulation": "Our own mean-field rate equations, with 15 sites a nm² and nothing fitted to measurements, ran from the clean face for up to 100 cycles. Residues can go on building up for thousands, so even a growth that isn't marked as still changing may later fall, or stop. By-products never return, one with a metal, Si or B but no C or H leaves no faster than its vapour pressure in that functional allows (where it isn't also a reactant, and the calculated solids and 100 Pa of O2 can make it up; RPBE's is often many powers of ten above the others', and can give false etching), and the face keeps its structure. In a cycle, residues stay on top and block the face, and a solid that their chemical potentials favour is only noted. The precursor was also run by itself, on the steps that all its cycles on this face share, and once more with its metal's carbides, nitrides, oxides and phosphides free to grow and one atomic layer of the film within reach. Any carbon of its own can also become graphite, with no barrier, in a third such run, and in no other. In those three its own O, and its N except on a nitride, are crowded as its other fragments are. No other solid has a surface of its own, so the model can miss the growth of an oxide that ends a real window. The cycles ended sooner only where they repeated exactly, or were very slow to integrate. Any others are marked as still changing if their deposit varied by over 5% plus 0.005 atoms a nm² in the last 30, unless they swing. A swing's mean can depend on the time steps. The metal and each calculated compound of the film's two elements can grow, with no barrier to nucleation or to mixing, though a bare metal atom reaches a compound only through its pure solid, and one atomic layer of the earlier film can react in each cycle, or in the whole of a reactant's run by itself. Many windows rest on that depth. Si or B that nothing takes up stays adsorbed, so its dose limits itself by assumption. Bare foreign adatoms that are under 1e-20 a site name no solid, unless the face also holds islands of them, or bare carbon chains.", "crowding": "A fragment's binding weakens as in DFT's layers of it, or of one with the same two or more atoms other than H, and steeply beyond the densest, which a small cell can make too sharp for a large ligand. Any other, and NH3, is raised by the layer's spreading pressure times its van der Waals footprint, and if it's volatile by at most its binding. Any attraction in DFT's layers is left out, unless single atoms gather into islands. A gas with a calculated vapour pressure counts as volatile above 1e-4 Pa, a sharp switch that can itself start or stop the growth. Only this cycle's own layers lend their curves, so another cycle on this face may crowd the same fragment differently. A molecule that may lie on top of the layer takes almost no room, so one that evaporates slowly can pile up past a layer. A metal complex's saddle is raised as its reactants are, and any other by the mean of its two sides. There are no hydrogen bonds between unlike species, so NH3 and H2O are hindered too much. In 5678 of our rev-vdW-DF2 calculations of a fragment or a saddle in a layer of another, made after this rule was chosen, the mean rise was 0.52 eV, and 0.80 eV by this rule, whose mean error was 0.50 eV (77% of the rises' mean size). 40% of those layers were of O, CO, Cl or F, and 75% on pure metals. A full layer can jam, since a step's products need their whole size in it, which can give a false lack of growth. Growth can be very sensitive to those sizes: making one residue 7% smaller cut one cycle's a hundredfold, and giving fragments that differ only in H their own sizes, in place of one, moved some onsets by over 200 K, in several functionals alike. The model also assumes that H crowds only H, that bare metal atoms crowd only each other, that a co-reactant's own O, N, halogen, Si, B, Al or Zn species crowd only each other (but for O beside a halide or oxide precursor), and that all the rest crowd each other. In DFT's layers those groups do crowd each other. The assumption stands in for a real layer's defects and for reactions on top of it, so the groups' amounts can add up to more than a real face holds. One further run has a single group. Where a layer was calculated in two cells, and its lone fragment binds more strongly in the wider one than in the narrower, that gain is left out, as is any smaller repulsion."}, "checks_against_measurements": ["This model missed our pass mark against published processes (70% of each outcome right, and temperatures within 50 K, better than guessing their median and 75% in order). So did an earlier version, whose cases guided its changes. It ran at its own doses, on flat faces, and is fitted to no case, but wasn't built blind to any. Growth counted, self-limited or not, at any temperature that the paper tried, unless one foreign solid stayed favoured. The figures are rev-vdW-DF2's. Its new cases are too few for a pass. Of 6 processes that grew the metal, it grew it in 3, but all of those are just old cases with one more dose. In 6 that grew an oxide or a nitride, it grew no metal, but nothing else either. For 7 precursors, its temperatures of decomposition were a mean 219 K from the published ones (42% of the absolute temperature; +162 K with its sign), or 120 K (23%; +40 K) if their carbon can become graphite, against 85 K for guessing their median. Many of the published ones are only upper bounds, and one is disputed. On the old cases, which are no test of the changes, it grew the metal in 19 of the 24 that did (RPBE in 4, and rev-vdW-DF2 in 2 if every adsorbate crowds every other), and wrongly in 3 of the 11 that didn't. It was off by 78 K (16%; +58 K) in 18 lowest reported temperatures of growth, against 47 K for guessing, and by 267 K (50%; +255 K) in 8 of decomposition, or 126 K (24%; +37 K) with graphite, against 86 K. Temperatures outside 50 to 650 °C count as those ends, and without graphite 9 of the 15 precursors didn't decompose below 650 °C. Most of the processes that grew the metal burn the ligands of Ru, Rh or Ir, and none confirms the model's growth from a chloride, or of a silicide or an aluminide.", "The model also missed our pass mark on published processes for Co, Cu, Ni, Pt, W and four nitrides, with no silicide or aluminide among them. They were listed beforehand, but the model was then changed after runs on closely related cycles, and a few weren't calculated. In rev-vdW-DF2 it grew the metal in 13 of 15 that did (7 if every adsorbate crowds every other, and 4 in RPBE), though two of those were only a Cu precursor's own decomposition. The count stayed at 13 until more of nitrogen's steps were added, which made it 14, but that came after these results had been seen, so the gain is no test. It grew the metal in just 2 of 12 more that had been set aside as poorer tests. It grew a conducting nitride in 2 of 10 that did, and only from 450 °C. Of 28 that gave an oxide, another nitride or nothing, it wrongly grew the conductor in 11 (4 with that crowding), and nothing in 14. With O₂ or O₃ as the only co-reactant, all 12 processes of Co, Cu, Ni and W really gave oxides, but it gave the metal in 7. It was off by a mean 122 K (23% of the absolute temperature; +89 K with its sign) in 11 lowest reported temperatures of growth, most of all on the nitrides, against 79 K for guessing their median. In 11 temperatures of decomposition, many only bounds and none on Cu or Ni, it was off by 264 K (51%; +264 K), or 135 K (26%; +84 K) with graphite, against 66 K. Those figures count as 650 °C the 2 that didn't grow below that, and the 7 that didn't decompose (1 with graphite).", "Against the tabulated enthalpies of 26 whole reactions of 12 precursors (halides, carbonyls and RuO₄), for each molecule of precursor, the mean absolute error was 1.57 eV (47% of the mean size) in rev-vdW-DF2, 1.59 (47%) in r²SCAN+rVV10, 1.94 (57%) in optB88-vdW and 1.76 (52%) in RPBE. Every one was too far uphill in every method, so the methods' spread doesn't show this error. VASP repeated three of them in all but RPBE, and was a further 0.05 to 0.36 eV uphill (2% to 13% of the error). In rev-vdW-DF2, 93 differences between them of over 0.3 eV (5.1 on average) were 15% off, and 95% had the right sign. So rev-vdW-DF2 missed our pass mark (0.5 eV and 15%). For 3 that burn two precursors' ligands, the mean absolute error was 5.53 eV (8.9% of the mean size) in rev-vdW-DF2, 4.46 (7.1%) in r²SCAN+rVV10, 5.67 (9.1%) in optB88-vdW and 4.88 (7.8%) in RPBE. So rev-vdW-DF2 missed our pass mark (the same).", "Against 15 barriers of small molecules on Ru, Rh, Ir and NiAl, derived from measurements (three are those of functionals that match molecular beams, one of them RPBE), the mean absolute error was 0.41 eV (46% of the mean size) in rev-vdW-DF2, 0.50 (55%) in r²SCAN+rVV10, 0.35 (39%) in optB88-vdW and 0.16 (18%) in RPBE. On average rev-vdW-DF2 put the 7 from the gas 0.56 eV (77%) too low, the 5 splittings on the surface 0.29 eV (31%) too low and the 3 recombinations 0.28 eV (22%) too high. In rev-vdW-DF2, 29 differences between them of over 0.2 eV (0.87 on average) were 58% off, and 86% had the right sign. So rev-vdW-DF2 missed our pass mark (0.2 eV and 25%, with differences under 50% off and 85% right in sign). RPBE met it. Trends between faces are barely tested. No measured case had a halogen, a precursor or a large ligand, or was on Mo or a silicide.", "Against 9 binding energies of H, O and small molecules on Ru, Rh and Ir, derived from measurements, the mean absolute error was 0.33 eV (29% of the mean size) in rev-vdW-DF2, 0.49 (43%) in r²SCAN+rVV10, 0.33 (29%) in optB88-vdW and 0.29 (25%) in RPBE. In rev-vdW-DF2, all of them were too strong. RPBE's error is mostly that of NH₃ and two alkanes, which it binds too weakly or not at all. In rev-vdW-DF2, 7 differences between them of over 0.2 eV (0.61 on average) were 25% off, and 100% had the right sign. So rev-vdW-DF2 missed our pass mark (0.2 eV and 25%, with differences under 50% off and 85% right in sign). Trends between faces are barely tested. No measured case had a halogen, a precursor or a large ligand, or was on Mo or a compound."], "this_network": {"fragments": 83, "steps": {"with a saddle": 108, "with no saddle on their lowest proposed path": 5, "with an estimated top": 4, "dropped, since a fragment of theirs falls apart by itself": 3, "left out for want of a value": 1}, "layers": 16, "left_out": ["SiI* + H* → HI* + Si*"]}, "how_steps_are_given": "Each functional's list is the reaction energy and the barrier (electronic, in eV), and log10 of the rate constant per second at 200, 300 and 400 °C. All are for the bare face, and count from reactants that lie apart, so crowding changes them. A rate is the constant times each reactant's coverage, and a landing's is for one site at its dose's pressure. The bonds and the prefactor are rev-vdW-DF2's, and the prefactor goes with the electronic barrier at 300 °C. The lists of fastest steps rank only scissions, chosen transfers and desorption, and not additions or most other reverse steps, which may be faster.", "cycle": {"simulation": "rev-vdW-DF2's at 400 °C", "outcome": "no growth of NiSi, with solid SiO2 favoured", "route": "A closed route for one unit of film, which doesn't run at any useful rate. It's pieced together from the commonest steps in any of that simulation's cycles, with a preference for taking up a co-reactant and for ordinary by-products.", "net": {"reaction": "Ni(acac)2(g) + 3 SiH2I2(g) → NiSi(s) + 2 SiI3OC(CH3)(CHC(CH3)(O))(g) + 3 H2(g)", "electronic energy, and free energy at 200, 300 and 400 °C with each gas at 1 bar, in eV": {"rev-vdW-DF2": [-2.54, -2.73, -2.76, -2.79], "r²SCAN+rVV10": [-2.36, -2.55, -2.58, -2.61], "optB88-vdW": [-2.33, -2.52, -2.55, -2.58], "RPBE": [-1.25, -1.44, -1.46, -1.5]}, "agreement": "The functionals agree on the sign at 300 °C, where they differ by up to 1.30 eV, or 56% of its mean size.", "by_other_methods": {"about": "Enthalpy at 298 K, partly from measurement. The gases and the solid's free atoms are in each method, in Gaussians, with rev-vdW-DF2's vibrations. The atoms condense by their elements' measured enthalpies of sublimation (CRC Handbook, 2000), and a compound forms from its elements in rev-vdW-DF2. It has no spin–orbit coupling, whose lowering of a heavy atom would put deposition further downhill. No rate or simulation uses it. Against the tabulated enthalpies of 12 reductions of gaseous halides and oxides by H₂, the mean absolute error was 0.46 eV (20% of the mean size) in ωB97M-V, 0.55 (23%) in ωB97M(2) and 0.35 (15%) in CCSD(T). So ωB97M-V missed our pass mark (0.5 eV and 15%). On the 26 reactions by which the slabs' methods were checked, the mean absolute error was 0.72 eV (21% of the mean size) in ωB97M-V, 0.85 (25%) in ωB97M(2) and 0.32 (9.4%) in CCSD(T). On the 3 that burn ligands, the mean absolute error was 1.68 eV (2.7% of the mean size) in ωB97M-V, 1.68 (2.7%) in ωB97M(2) and 0.32 (2.1%) in CCSD(T) (on the 1 that gave a value). No scored case had Rh or Ir. The double hybrid ωB97M(2) can break down on Ni and Co complexes: it gives 4.0 eV for Ni(CO)4 → Ni + 4 CO, over twice CCSD(T)'s 1.9. No scored case had Co.", "enthalpy_at_25_°C_eV": {"CCSD(T)": -2.44, "ωB97M-V": -2.77, "ωB97M(2)": -2.1}}}, "doses": [{"dose": "Ni(acac)2", "sum": "Ni(acac)2(g) + 3 Si* → NiSi(s) + 2 SiOC(CH3)(CHC(CH3)(O))*", "steps": [{"step": "Ni(acac)2(g) → Ni(acac)2*", "rev-vdW-DF2": [-3.76, 0.0, 3.7, 3.7, 3.6], "r²SCAN+rVV10": [-4.14, 0.0, 3.7, 3.7, 3.6], "optB88-vdW": [-3.74, 0.0, 3.7, 3.7, 3.6], "RPBE": [-1.7, 0.0, 3.7, 3.7, 3.6]}, {"step": "Ni(acac)2* → Ni(acac)* + acac*", "note": "Its top isn't a converged saddle, but is held where a learned potential's was.", "rev-vdW-DF2": [-1.42, 0.16, 10.4, 10.7, 10.9], "r²SCAN+rVV10": [-1.78, 0.14, 10.6, 10.9, 11.1], "optB88-vdW": [-1.31, 0.14, 10.6, 10.9, 11.1], "RPBE": [8.6, 9.2, 9.7], "log10_prefactor": 12.2}, {"step": "Ni(acac)* → Ni* + acac*", "note": "Its lowest proposed path had no saddle. Any further barrier is the height of a pose on that path over the lowest one.", "rev-vdW-DF2": [-1.33, 0.68, 6.9, 8.2, 9.2], "r²SCAN+rVV10": [-1.51, 0.69, 6.8, 8.2, 9.1], "optB88-vdW": [-1.33, 0.67, 6.9, 8.3, 9.2], "RPBE": [-1.31, 0.57, 8.0, 9.2, 10.0], "log10_prefactor": 14.2}, {"step": "Ni* → Ni(s)", "reaction_energy_eV": {"rev-vdW-DF2": 0.43, "optB88-vdW": 0.39, "RPBE": 0.47}}, {"step": "Ni(s) + Si* → NiSi(s)", "reaction_energy_eV": {"rev-vdW-DF2": -0.71, "r²SCAN+rVV10": -0.65, "optB88-vdW": -0.7, "RPBE": -0.67}}, {"step": "SiIOC(CH3)(CHC(CH3)(O))* → SiOC(CH3)(CHC(CH3)(O))* + I*", "times": "2", "rev-vdW-DF2": [0.06, 0.75, 5.1, 6.5, 7.5], "r²SCAN+rVV10": [0.08, 0.8, 4.6, 6.1, 7.2], "optB88-vdW": [0.02, 0.7, 5.7, 7.0, 7.9], "RPBE": [-0.13, 0.77, 5.0, 6.4, 7.4], "bonds_at_the_saddle": "Si–I 3.33 Å", "log10_prefactor": 13.1}, {"step": "Si* + I* → SiI*", "times": "2", "rev-vdW-DF2": [0.17, 0.47, 7.3, 8.2, 8.8], "r²SCAN+rVV10": [0.25, 0.61, 5.8, 6.9, 7.7], "optB88-vdW": [0.09, 0.41, 7.9, 8.7, 9.2], "RPBE": [-0.11, 0.31, 9.0, 9.6, 10.0], "bonds_at_the_saddle": "Si–I 2.59 Å", "log10_prefactor": 12.3}, {"step": "acac* + SiI* → SiIOC(CH3)(CHC(CH3)(O))*", "times": "2", "rev-vdW-DF2": [0.29, 0.32, 9.0, 9.6, 10.0], "r²SCAN+rVV10": [0.37, 0.43, 7.9, 8.7, 9.2], "optB88-vdW": [0.29, 0.31, 9.1, 9.6, 10.0], "RPBE": [0.53, 0.54, 6.7, 7.6, 8.3], "bonds_at_the_saddle": "O–Si 2.33 Å", "log10_prefactor": 12.4}]}, {"dose": "SiH2I2", "sum": "2 SiOC(CH3)(CHC(CH3)(O))* + 3 SiH2I2(g) → 2 SiI3OC(CH3)(CHC(CH3)(O))(g) + 3 H2(g) + 3 Si*", "steps": [{"step": "SiH2I2(g) → SiH2I2*", "times": "3", "rev-vdW-DF2": [-2.01, 0.0, 4.7, 4.6, 4.6], "r²SCAN+rVV10": [-2.27, 0.0, 4.7, 4.6, 4.6], "optB88-vdW": [-2.01, 0.0, 4.7, 4.6, 4.6], "RPBE": [-0.78, 0.0, 4.7, 4.6, 4.6]}, {"step": "SiH2I2* → SiH2I* + I*", "times": "3", "rev-vdW-DF2": [-0.07, 0.09, 11.4, 11.6, 11.7], "r²SCAN+rVV10": [-0.08, 0.09, 11.5, 11.6, 11.7], "optB88-vdW": [-0.06, 0.08, 11.6, 11.7, 11.8], "RPBE": [-0.1, 0.05, 11.9, 11.9, 12.0], "bonds_at_the_saddle": "Si–I 4.25 Å", "log10_prefactor": 12.4}, {"step": "SiH2I* → SiHI* + H*", "times": "3", "rev-vdW-DF2": [-0.69, 9.8, 10.3, 10.7], "r²SCAN+rVV10": [-0.87, 0.28, 10.4, 10.8, 11.1], "optB88-vdW": [-0.63, 0.45, 8.5, 9.3, 9.8], "RPBE": [-0.63, 0.37, 9.3, 9.9, 10.4], "bonds_at_the_saddle": "Si–H 2.13 Å", "log10_prefactor": 13.2}, {"step": "SiHI* → SiH* + I*", "times": "3", "rev-vdW-DF2": [0.17, 11.0, 11.3, 11.5], "r²SCAN+rVV10": [-0.33, 0.24, 10.2, 10.7, 11.0], "optB88-vdW": [-0.28, 0.18, 10.8, 11.2, 11.4], "RPBE": [-0.31, 0.21, 10.5, 10.9, 11.1], "bonds_at_the_saddle": "Si–I 2.80 Å", "log10_prefactor": 12.8}, {"step": "SiOC(CH3)(CHC(CH3)(O))* + I* → SiIOC(CH3)(CHC(CH3)(O))*", "times": "2", "rev-vdW-DF2": [-0.06, 0.69, 4.9, 6.1, 7.0], "r²SCAN+rVV10": [-0.08, 0.71, 4.7, 5.9, 6.9], "optB88-vdW": [-0.02, 0.68, 5.0, 6.2, 7.1], "RPBE": [0.13, 0.89, 2.7, 4.4, 5.5], "bonds_at_the_saddle": "Si–I 3.33 Å", "log10_prefactor": 12.2}, {"step": "SiIOC(CH3)(CHC(CH3)(O))* + I* → SiI2OC(CH3)(CHC(CH3)(O))*", "times": "2", "rev-vdW-DF2": [0.78, 0.99, 2.2, 4.1, 5.4], "r²SCAN+rVV10": [0.96, 1.18, 0.1, 2.4, 3.9], "optB88-vdW": [0.68, 0.86, 3.6, 5.2, 6.4], "RPBE": [1.0, 2.0, 3.9, 5.3], "bonds_at_the_saddle": "Si–I 3.23 Å", "log10_prefactor": 12.8}, {"step": "SiI2OC(CH3)(CHC(CH3)(O))* + I* → SiI3OC(CH3)(CHC(CH3)(O))*, with no saddle by assumption", "times": "2", "note": "Many starts of SiI3OC(CH3)(CHC(CH3)(O))* fell apart as they relaxed on the learned potential PET-MAD, so the simulation lets it split and rejoin with no saddle, beside any path that has one. DFT didn't test that.", "reaction_energy_eV": {"rev-vdW-DF2": 1.52, "r²SCAN+rVV10": 1.53, "optB88-vdW": 1.46}}, {"step": "SiI3OC(CH3)(CHC(CH3)(O))* → SiI3OC(CH3)(CHC(CH3)(O))(g)", "times": "2", "rev-vdW-DF2": [2.84, 2.84, -9.4, -4.2, -0.5], "r²SCAN+rVV10": [3.32, 3.32, -14.5, -8.4, -4.1], "optB88-vdW": [2.86, 2.86, -9.6, -4.3, -0.6], "RPBE": [0.36, 0.36, 13.0, 13.1, 13.1], "log10_prefactor": 20.9}, {"step": "SiH* → Si* + H*", "times": "3", "rev-vdW-DF2": [-0.1, 0.12, 11.7, 11.8, 12.0], "r²SCAN+rVV10": [-0.2, 0.1, 11.9, 12.0, 12.1], "optB88-vdW": [-0.05, 0.16, 11.3, 11.5, 11.7], "RPBE": [-0.04, 0.22, 10.6, 10.9, 11.2], "bonds_at_the_saddle": "Si–H 1.96 Å", "log10_prefactor": 12.9}, {"step": "2 H* → H2*", "times": "3", "rev-vdW-DF2": [0.8, 1.15, 1.7, 3.8, 5.2], "r²SCAN+rVV10": [1.01, 1.35, -0.4, 2.0, 3.7], "optB88-vdW": [0.84, 1.24, 0.8, 3.0, 4.6], "RPBE": [0.77, 1.17, 1.5, 3.6, 5.1], "bonds_at_the_saddle": "H–H 1.38 Å", "log10_prefactor": 13.9}, {"step": "H2* → H2(g)", "times": "3", "rev-vdW-DF2": [0.1, 0.1, 13.0, 13.1, 13.1], "r²SCAN+rVV10": [0.2, 0.2, 13.0, 13.1, 13.1], "optB88-vdW": [0.05, 0.05, 13.0, 13.1, 13.1], "RPBE": [-0.11, 0.0, 13.0, 13.1, 13.1], "log10_prefactor": 13.9}]}]}, "competing_reactions": {"fastest_steps_of_each_reactant_and_ligand": {"Ni(acac)2*": [{"step": "Ni(acac)2* → Ni(acac)* + acac*", "values": "as above"}, {"step": "Ni(acac)2* → Ni(CH3C(O)CHC(CH2)O)(acac)* + H*", "rev-vdW-DF2": [-0.51, 3.6, 5.3, 6.6], "r²SCAN+rVV10": [-0.7, 1.11, 3.1, 4.9, 6.2], "optB88-vdW": [-0.53, 1.02, 4.0, 5.7, 6.9], "RPBE": [-0.53, 1.03, 3.9, 5.6, 6.8], "bonds_at_the_saddle": "C–H 1.53 Å", "log10_prefactor": 14.6}, {"step": "Ni(acac)2* + H* → Ni(acac)* + Hacac*", "note": "Its top isn't a converged saddle, but is held where a learned potential's was.", "rev-vdW-DF2": [-0.47, 1.3, 3.3, 4.6], "r²SCAN+rVV10": [-0.65, 1.32, -0.7, 1.6, 3.2], "optB88-vdW": [-0.29, 1.22, 0.3, 2.5, 4.0], "RPBE": [0.55, 1.0, 3.0, 4.4], "log10_prefactor": 13.2}, {"step": "Ni(acac)2* → Ni(acac)2(g)", "rev-vdW-DF2": [3.76, 3.76, -20.8, -13.8, -9.0], "r²SCAN+rVV10": [4.14, 4.14, -24.8, -17.1, -11.8], "optB88-vdW": [3.74, 3.74, -20.6, -13.6, -8.8], "RPBE": [1.7, 1.7, 1.2, 4.3, 6.5], "log10_prefactor": 19.2}], "SiH2I2*": [{"step": "SiH2I2* → SiH2I* + I*", "values": "as above"}, {"step": "SiH2I2* → SiHI2* + H*", "rev-vdW-DF2": [0.01, 0.77, 5.3, 6.6, 7.5], "r²SCAN+rVV10": [0.06, 0.88, 4.1, 5.6, 6.7], "optB88-vdW": [0.07, 0.89, 4.1, 5.6, 6.6], "RPBE": [0.13, 0.64, 6.7, 7.7, 8.5], "bonds_at_the_saddle": "Si–H 2.09 Å", "log10_prefactor": 13.4}, {"step": "SiH2I2* → SiH2I2(g)", "rev-vdW-DF2": [2.01, 2.01, -3.9, -0.4, 2.1], "r²SCAN+rVV10": [2.27, 2.27, -6.7, -2.6, 0.2], "optB88-vdW": [2.01, 2.01, -3.9, -0.3, 2.2], "RPBE": [0.78, 0.78, 9.2, 10.5, 11.3], "log10_prefactor": 17.3}], "acac*": [{"step": "acac* → CH3C(O)CHC(CH2)O* + H*", "rev-vdW-DF2": [0.0, 1.08, 2.6, 4.3, 5.6], "r²SCAN+rVV10": [-0.13, 1.7, 3.6, 5.0], "optB88-vdW": [0.02, 1.17, 1.7, 3.6, 5.0], "RPBE": [0.07, 1.28, 0.4, 2.6, 4.1], "bonds_at_the_saddle": "C–H 1.65 Å", "log10_prefactor": 13.9}]}, "the_precursor_alone": {"about": "One dose and purge of the precursor on the clean face at 400 °C, in rev-vdW-DF2's simulation.", "gases_given_off_less_taken_up_per_nm2": {"H2(g)": 4.1, "Ni(acac)2(g)": -2.7, "C2H2(g)": 1.4, "CH2CCHCCH(g)": 0.88, "CH2CHCHCCH2(g)": 0.78}, "left_on_each_nm2": {"O*": 6.7, "SiOC(CH3)(CHC(CH3)(O))*": 1.9, "CH2CCHCCH*": 0.9, "Si*": 0.58, "Ni*": 0.58, "CH2CCHC*": 0.18}, "doubt": "For its gases to leave at 400 °C, the model's crowding has to weaken their binding: CH2CCHCCH's by at least 1.5 eV. On a real face they may stay, or react in another way.", "one_of_its_routes": "5 NiSi(s) + Ni(acac)2(g) → 3 Ni2Si(s) + 2 SiOC(CH3)(CHC(CH3)(O))*", "steps": [{"step": "Ni(acac)2(g) → Ni(acac)2*", "values": "as above"}, {"step": "Ni(acac)2* → Ni(acac)* + acac*", "values": "as above"}, {"step": "Ni(acac)* → Ni* + acac*", "values": "as above"}, {"step": "Ni* → Ni(s)", "values": "as above"}, {"step": "SiHOC(CH3)(CHC(CH3)(O))* → SiOC(CH3)(CHC(CH3)(O))* + H*", "times": "2", "rev-vdW-DF2": [-0.24, 9.6, 10.3, 10.8], "r²SCAN+rVV10": [-0.28, 0.51, 8.3, 9.2, 9.8], "optB88-vdW": [-0.22, 0.44, 9.0, 9.8, 10.3], "RPBE": [-0.41, 0.23, 11.3, 11.7, 11.9], "bonds_at_the_saddle": "Si–H 2.48 Å", "log10_prefactor": 13.7}, {"step": "acac* + SiH* → SiHOC(CH3)(CHC(CH3)(O))*", "times": "2", "rev-vdW-DF2": [0.66, 0.71, 5.4, 6.7, 7.7], "r²SCAN+rVV10": [0.78, 0.86, 3.9, 5.5, 6.6], "optB88-vdW": [0.57, 0.63, 6.3, 7.4, 8.3], "RPBE": [0.67, 0.74, 5.1, 6.5, 7.5], "bonds_at_the_saddle": "O–Si 2.32 Å", "log10_prefactor": 13.0}, {"step": "2 NiSi(s) → Ni2Si(s) + Si*", "times": "3", "reaction_energy_eV": {"rev-vdW-DF2": 0.1, "r²SCAN+rVV10": 0.01, "optB88-vdW": 0.14, "RPBE": 0.05}}, {"step": "Ni(s) + Si* → NiSi(s)", "values": "as above"}, {"step": "Si* + H* → SiH*", "times": "2", "rev-vdW-DF2": [0.1, 0.22, 10.6, 11.0, 11.2], "r²SCAN+rVV10": [0.2, 0.3, 9.8, 10.3, 10.7], "optB88-vdW": [0.05, 0.21, 10.7, 11.1, 11.3], "RPBE": [0.04, 0.26, 10.2, 10.6, 10.9], "bonds_at_the_saddle": "Si–H 1.96 Å", "log10_prefactor": 12.9}]}, "by_thermodynamics": {"about": "Each reactant's most favourable overall reaction by itself or with the film, whatever its rate, among the calculated solids and this network's gases, by rev-vdW-DF2's free energy at 300 °C.", "Ni(acac)2": {"reaction": "25 NiSi(s) + Ni(acac)2(g) → 13 Ni2Si(s) + 2 SiO2(s) + 10 SiC(s) + 7 H2(g)", "electronic energy, and free energy at 200, 300 and 400 °C with each gas at 1 bar, in eV": {"rev-vdW-DF2": [-10.33, -14.33, -14.87, -15.39], "r²SCAN+rVV10": [-12.26, -16.26, -16.8, -17.32], "optB88-vdW": [-11.49, -15.49, -16.03, -16.55], "RPBE": [-6.59, -10.59, -11.13, -11.65]}, "agreement": "The functionals agree on the sign at 300 °C, where they differ by up to 5.67 eV, or 39% of its mean size."}, "SiH2I2": {"reaction": "1/2 NiSi(s) + SiH2I2(g) → 1/2 NiSi2(s) + 1/2 SiI4(g) + H2(g)", "electronic energy, and free energy at 200, 300 and 400 °C with each gas at 1 bar, in eV": {"rev-vdW-DF2": [-0.11, -0.29, -0.32, -0.36], "r²SCAN+rVV10": [-0.12, -0.3, -0.33, -0.36], "optB88-vdW": [-0.04, -0.22, -0.26, -0.29], "RPBE": [0.05, -0.13, -0.16, -0.19]}, "agreement": "The functionals agree on the sign at 300 °C, where they differ by up to 0.17 eV, or 64% of its mean size."}}, "decomposition_in_the_gas": {"method": "Single points in Gaussian bases in our DFT code, on PBE0-D3(BJ) structures, for the single steps that a search with the learned potential OrbMol-v2 found likeliest. Saddles have transition-state theory's rates, and bonds that break without one a ceiling, from rejoining at every collision. The rates are for 10 Pa of the vapour in 100 Pa of N2, and are forward ones alone, so less is lost where the products rejoin. Surfaces, chains and routes of several steps aren't counted, and can be far faster. Against 5 measured rates of silanes' and aluminium alkyls' eliminations at high pressure, the rates were off by a mean factor of 18.1 in ωB97M-V, 19.8 in PBE0-D3(BJ) and 86.0 in r²SCAN-D4. As free-energy barriers, in ωB97M-V, 8 differences between them of over 0.2 eV (0.68 on average) were 29% off, and 100% had the right sign. So ωB97M-V missed our pass mark (tenfold, with differences under 50% off and 85% right in sign). No transition metal's rate was checked, nor the slowing at low pressure. These rates aren't in the simulation.", "Ni(acac)2": {"fastest_at_400_°C": "Ni(acac)2 → Ni(acac)(CH3) + CH3C(O)CHCO", "doubts": ["Some of these results are doubtful; see the notes after them."], "log10 of a ceiling on the calculated channels' forward rate per second at 200, 300 and 400 °C": {"ωB97M-V": [-10.2, -6.0, -3.0], "PBE0-D3(BJ)": [-9.4, -5.3, -2.4], "r²SCAN-D4": [-10.0, -4.3, -0.3], "ωB97M(2)": [-12.4, -6.2, -1.9], "CCSD(T)": [-10.5, -4.7, -0.6]}, "notes_on_the_results": {"doubts": ["The fastest channel, Ni(acac)2 → Ni(acac)(CH3) + CH3C(O)CHCO, needs a change of spin, so its real rate may be lower by many powers of ten.", "ωB97M-V's barrier of Ni(acac)2 → Ni(acac)(CH3) + CH3C(O)CHCO is 31 kJ/mol above CCSD(T)'s 192 (both electronic), so the main value is unsure."]}}, "SiH2I2": {"fastest_at_400_°C": "SiH2I2 → SiHI + HI", "log10 of the calculated channels' forward rate per second at 200, 300 and 400 °C": {"ωB97M-V": [-13.2, -8.7, -5.7], "PBE0-D3(BJ)": [-14.2, -9.5, -6.2], "r²SCAN-D4": [-14.1, -9.3, -6.1], "ωB97M(2)": [-13.8, -9.3, -6.1], "CCSD(T)": [-13.5, -9.0, -5.8]}}}}, "simulated_growth": {"about": "Simulated every 25 °C. Growth is the metal's atoms a nm² in the last cycle, and counts from 0.15. It's unlimited, as in chemical vapour deposition, if it's over 30 or if a dose of the precursor by itself still deposits over a quarter as much after 200 to 1,900 s of it, on the shared steps, which lack any traps or routes that this cycle's add. That deposit may then still be changing, by tenfold or more. What one reactant deposits otherwise is named at about that share, and etching is a net loss of the metal. Such rates assume an endless supply of gas. Self-limited growth needn't be saturated, since the cycle may clear the residues that stop a reactant by itself. A window is where growth is self-limited, the metal's share of the deposit is within 9 at.% of the film's, the precursor doesn't go on depositing with its residues, and no foreign solid is named. One is named only if it's favoured at the end of every dose (in unlimited growth, of the precursor's), among the elements and the incomplete set of compounds, nearly all binary, that were calculated. The face also has to hold over one atom a nm² of each of its foreign elements, even if only in whole ligands, so a solid may be favoured within a window too. Of several, the one that gains most for each of its atoms is named, though another may be more stable. Wherever growth passed those tests as self-limited, up to five cycles were also run with the precursor's dose 100 times as long, and likewise with that of any co-reactant with Al or Zn. The precursor's part of a deposit is its metal, and that co-reactant's is all the rest. Unless that part was then under 4.5 atoms a nm², or under 7.5 times the usual growth, whole runs followed with the dose 10 and 100 times as long, and one that swings gives its mean. A rise from one length to the next is steep if each usual dose's length adds over 0.15 atoms a nm², and over a quarter of the usual growth. Growth doesn't count as self-limited where that part passes 45 atoms a nm² (80 for the precursor on a metal, with a co-reactant of Si or B, or with one of Al or Zn where the precursor alone deposits under 0.15) with or after a steep rise, even if it then levels off. Where the hundredfold dose gave under 45, but over 13.5 and over 22.5 times the usual growth, a dose 1,000 times as long was run too, which counts only if its own rise is steep. All those runs start from the clean face, which a longer dose can poison sooner, so a rise can be missed. The amounts are given up to 400 °C, and not for the further runs. All four functionals put every checked deposition from a halide, a carbonyl or RuO4 too far uphill, by about half of its enthalpy's mean size, so a lack of growth, or etching, may be false even where they agree.", "doubt": "As the precursor lands, a ligand already lets go of much of its hold on the metal, so its binding includes that, and its first barriers aren't those of the whole molecule. Whether a search finds such a form is partly chance, and can make similar precursors' binding differ by over 2 eV. The precursor's carbon has no sink in the model's main runs, so any that stays shuts the face, and limits the growth by assumption. A lack of deposition by the precursor alone, or a window's upper end, is therefore no sign that it's stable. In the other limit, if its carbon can also become graphite with no barrier, which may be too easy, the precursor alone still stops up to 650 °C in rev-vdW-DF2. Other residues, or fragments that don't reach bare C, can still shut the face, so that is no sign of stability either. Near or below the simulated amounts of O*, DFT's layers rebuild the face or react, so their saturation is unsure, and a real face may go on reacting.", "rev-vdW-DF2": {"outcomes": {"50 to 650 °C": "no growth of NiSi, with solid SiO2 favoured"}, "°C": [100, 150, 200, 250, 300, 350, 400], "Ni in a cycle": [0, 0, 0.0096, 0, 0, 0, 0], "Si in a cycle": [0, 0.01, 0.019, 0, 0, 0, 0], "Ni from the precursor alone, with no sink for its carbon": [0, 0, 0, 0, 0, 0, 0], "Ni from the precursor alone, if its residues can form solids, and its carbon graphite, with no barrier": [0, 0, 0, 0, 0, 0, 0], "still_changing_in_the_last_cycle": "50 and 225 °C", "C left in broken ligands by its first dose": [23, 23, 23, 21, 21, 20], "at_400_°C_where_the_cycles_give_no_growth": {"left_on_each_nm2": {"Si*": 14, "O*": 10}, "most_limiting_step": "None was found within a few cycles, but making OH* + H* → H2O* ten times faster both ways helps later. Over the last 20 of 200 more cycles the mean growth is 4.5e-06 with that haste, and 1.4e-06 without. No other step was followed so long."}}, "r²SCAN+rVV10": {"outcomes": {"50 to 225 °C": "no growth of NiSi, with solid SiO2 favoured", "250 to 350 °C": "no growth of NiSi, with solid C favoured", "375 to 650 °C": "no growth of NiSi, with solid SiO2 favoured"}, "°C": [100, 150, 200, 250, 300, 350, 400], "Ni in a cycle": [0, 0, 0, 0, 0, 0, 0], "Si in a cycle": [0.018, 0.044, 0, 0, 0, 0.0089, 0], "Ni from the precursor alone, with no sink for its carbon": [0, 0, 0, 0, 0, 0, 0.0095], "Ni from the precursor alone, if its residues can form solids, and its carbon graphite, with no barrier": [0, 0, 0, 0, 0, 0, 0], "C left in broken ligands by its first dose": [23, 23, 23, 22, 21, 20], "at_400_°C_where_the_cycles_give_no_growth": {"left_on_each_nm2": {"Si*": 14, "O*": 10, "SiI*": 0.14}, "most_limiting_step": "The face is still slowly filling with O, of which the doses remove less than they bring."}}, "optB88-vdW": {"outcomes": {"50 °C": "no growth of NiSi, with solid SiO2 favoured", "75 °C": "self-limited growth, off the film's composition, with solid SiO2 favoured", "100 °C": "self-limited growth, with solid SiO2 favoured; a dose converts or removes nearly all of the main solid within reach, so the amounts may depend on that assumed depth", "125 to 650 °C": "no growth of NiSi, with solid SiO2 favoured"}, "°C": [100, 150, 200, 250, 300, 350, 400], "Ni in a cycle": [1.1, 0.073, 0, 0, 0, 0, 0], "Si in a cycle": [0.96, 0.074, 0.029, 0, 0, 0, 0], "Ni from the precursor alone, with no sink for its carbon": [0, 0, 0, 0, 0, 0, 0], "Ni from the precursor alone, if its residues can form solids, and its carbon graphite, with no barrier": [0, 0, 0, 0, 0, 0, 0], "still_changing_in_the_last_cycle": "50 and 150 to 225 °C", "earlier_cycles_that_did_grow_where_the_last_doesn't,_if_ten_or_more": {"125 °C": 14, "175 °C": 25}, "C left in broken ligands by its first dose": [23, 23, 20, 20, 18, 11], "at_50_°C_where_the_cycles_give_no_growth": {"left_on_each_nm2": {"H*": 7.0, "acac*": 2.0, "SiIOC(CH3)(CHC(CH3)(O))*": 1.8, "I*": 0.64}, "most_limiting_step": "SiH2I* → SiHI* + H*, in the dose and purge of SiH2I2. Its barrier on the bare face is 0.45 eV. Made ten times faster both ways, it raises the growth a few cycles later from 0.069 to 0.15, the most of 14 tried that pile up no residue. Over the last 20 of 200 more cycles the mean growth is 0.15 with that haste, and 0.066 without."}}, "RPBE": {"outcomes": {"50 to 650 °C": "no growth of NiSi, with solid SiO2 favoured"}, "°C": [100, 150, 200, 250, 300, 350, 400], "Ni in a cycle": [0, 0.0069, 0, 0, 0, 0, 0], "Si in a cycle": [0, 0.018, 0, 0, 0.011, 0.039, 0], "Ni from the precursor alone, with no sink for its carbon": [0, 0.0073, 0, 0, 0, 0, 0], "Ni from the precursor alone, if its residues can form solids, and its carbon graphite, with no barrier": [0, 0.0073, 0, 0, 0, 0, 0], "still_changing_in_the_last_cycle": "175 and 375 °C", "C left in broken ligands by its first dose": [12, 18, 0], "at_400_°C_where_the_cycles_give_no_growth": {"left_on_each_nm2": {"O*": 9.1, "Si*": 8.9}, "most_limiting_step": "None was confirmed. Making SiH2I2* → SiH2I* + I* ten times faster both ways raises the growth a few cycles later from 0.0013 to 0.0028, the most of 3 tried that pile up no residue, but that gain fades. Over the last 20 of 200 more cycles the mean growth is 0.00049 with that haste, and 0.00067 without. No other step was followed so long."}}, "rev-vdW-DF2, if every adsorbate crowds every other": {"50 °C": "no growth of NiSi, with solid SiO2 favoured", "75 °C": "no growth of NiSi", "100 to 125 °C": "self-limited growth, off the film's composition, with solid SiO2 favoured", "150 °C": "no growth of NiSi", "175 to 650 °C": "no growth of NiSi, with solid SiO2 favoured"}, "rev-vdW-DF2, if a metal atom can join or leave the film with one halogen, as at a kink": {"50 to 650 °C": "no growth of NiSi, with solid SiO2 favoured"}}, "one_simulated_cycle": {"about": "Cycle 100 of rev-vdW-DF2's simulation at 400 °C, on each nm². Only the largest amounts are given.", "doses": [{"dose": "Ni(acac)2", "gases_given_off_less_taken_up": {}, "left_after_its_purge": {"Si*": 14, "O*": 10}, "change_in_solids": {}}, {"dose": "SiH2I2", "gases_given_off_less_taken_up": {"SiH2I2(g)": -0.4, "H2(g)": 0.4, "SiI2(g)": 0.4}, "left_after_its_purge": {"Si*": 14, "O*": 10}, "change_in_solids": {}}]}, "simulated_window_up_to_400_°C": {"rev-vdW-DF2": "none", "r²SCAN+rVV10": "none", "optB88-vdW": "none", "RPBE": "none", "agreement": "No functional has one.", "rev-vdW-DF2, if every adsorbate crowds every other": "none", "rev-vdW-DF2, if the steps whose tops weren't found have no barrier": "none", "rev-vdW-DF2, if a metal atom can join or leave the film with one halogen, as at a kink": "none", "self-limited growth, without the window's other conditions": {"rev-vdW-DF2": "none", "r²SCAN+rVV10": "none", "optB88-vdW": "75 to 100 °C", "RPBE": "none"}}}